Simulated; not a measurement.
{"series": "Ions by the loss of Br from PH₃₋ₙBrₙ, in the gas", "what_changes": "the number of H ligands that Br replaces, n", "about": "These values are gathered from the members' own records, and the series may have further members that aren't given here. A pair of members is compared in the methods that have both. The methods disagree on it if two put it in opposite orders, each by more than any stated margin, and it's otherwise too close to tell if one is within that margin. Signs are counted likewise. A percentage is null where the mean size is within the margin. Agreement between methods doesn't show that they're right.", "quantities": [{"quantity": "the threshold at 0 K of dissociative attachment, with the electron on what is lost, in eV", "methods_and_checks": ["A threshold is the least energy that an electron has to bring for the parts at rest, with no barrier or resonance calculated, and a negative one means that the step gives out energy. Single points in PySCF, in a triple-zeta basis with diffuse functions (quadruple zeta for CCSD(T)), on ωB97X-D3(BJ) structures, with a shared spin–orbit shift and, unless the value is vertical, zero-point energy. A member may never have been made. Each ion has the lowest form that any start reached. Other isomers weren't searched for, and may lie lower. Thresholds of attachment aren't checked against measurements."], "members": [{"member": "e⁻ + PH2Br → PH2 + Br⁻", "ωB97M-V": -0.52, "PBE0-D3(BJ)": -0.52, "r²SCAN-D4": -0.63, "B2GP-PLYP-D3(BJ)": -0.59, "CCSD(T)": -0.61}, {"member": "e⁻ + PHBr2 → PHBr + Br⁻", "ωB97M-V": -0.59, "PBE0-D3(BJ)": -0.58, "r²SCAN-D4": -0.66, "B2GP-PLYP-D3(BJ)": -0.62, "CCSD(T)": -0.65}, {"member": "e⁻ + PBr3 → PBr2 + Br⁻", "ωB97M-V": -0.7, "PBE0-D3(BJ)": -0.69, "r²SCAN-D4": -0.76, "B2GP-PLYP-D3(BJ)": -0.71, "CCSD(T)": -0.75}], "agreement": {"margin": 0.05, "all methods": {"on_each_member's_sign": {"agree": 3, "disagree": 0}, "on_each_pair's_order": {"agree": 2, "disagree": 0, "too_close_to_tell": 1}}, "PBE0-D3(BJ) against ωB97M-V": {"on_each_member's_sign": {"agree": 3, "disagree": 0}, "on_each_pair's_order": {"agree": 3, "disagree": 0}, "mean_difference": 0.00667, "mean_absolute_difference_as_percent_of_the_mean_size": 1.1, "mean_absolute_difference_in_changes_between_members_as_percent_of_their_mean_size": 5.6}, "r²SCAN-D4 against ωB97M-V": {"on_each_member's_sign": {"agree": 3, "disagree": 0}, "on_each_pair's_order": {"agree": 2, "disagree": 0, "too_close_to_tell": 1}, "mean_difference": -0.08, "mean_absolute_difference_as_percent_of_the_mean_size": 13.3, "mean_absolute_difference_in_changes_between_members_as_percent_of_their_mean_size": 27.8}, "B2GP-PLYP-D3(BJ) against ωB97M-V": {"on_each_member's_sign": {"agree": 3, "disagree": 0}, "on_each_pair's_order": {"agree": 2, "disagree": 0, "too_close_to_tell": 1}, "mean_difference": -0.0367, "mean_absolute_difference_as_percent_of_the_mean_size": 6.1, "mean_absolute_difference_in_changes_between_members_as_percent_of_their_mean_size": 33.3}, "CCSD(T) against ωB97M-V": {"on_each_member's_sign": {"agree": 3, "disagree": 0}, "on_each_pair's_order": {"agree": 2, "disagree": 0, "too_close_to_tell": 1}, "mean_difference": -0.0667, "mean_absolute_difference_as_percent_of_the_mean_size": 11.0, "mean_absolute_difference_in_changes_between_members_as_percent_of_their_mean_size": 22.2}}}, {"quantity": "the threshold at 0 K of dissociative ionisation, in eV", "methods_and_checks": ["A threshold is the least energy that an electron has to bring for the parts at rest, with no barrier or resonance calculated, and a negative one means that the step gives out energy. Single points in PySCF, in a triple-zeta basis with diffuse functions (quadruple zeta for CCSD(T)), on ωB97X-D3(BJ) structures, with a shared spin–orbit shift and, unless the value is vertical, zero-point energy. A member may never have been made. Each ion has the lowest form that any start reached. Other isomers weren't searched for, and may lie lower. The check that follows covers only the members that are marked as within it. On 16 measured thresholds of dissociative ionisation (of halomethanes, three hydrides and three carbonyls), ωB97M-V is off by a mean of 0.25 eV (2.1%), which passes the limit of 3% that was set beforehand, as do its trends."], "members": [{"member": "e⁻ + PH2Br → PH2⁺ + Br + 2 e⁻", "ωB97M-V": 12.39, "PBE0-D3(BJ)": 12.73, "r²SCAN-D4": 12.85, "B2GP-PLYP-D3(BJ)": 12.44, "CCSD(T)": 12.44}, {"member": "e⁻ + PHBr2 → PHBr⁺ + Br + 2 e⁻", "ωB97M-V": 11.48, "PBE0-D3(BJ)": 11.72, "r²SCAN-D4": 11.76, "B2GP-PLYP-D3(BJ)": 11.52, "CCSD(T)": 11.5}, {"member": "e⁻ + PBr3 → PBr2⁺ + Br + 2 e⁻", "ωB97M-V": 10.9, "PBE0-D3(BJ)": 11.06, "r²SCAN-D4": 11.04, "B2GP-PLYP-D3(BJ)": 10.92, "CCSD(T)": 10.92}], "agreement": {"margin": 0.05, "all methods": {"on_each_member's_sign": {"agree": 3, "disagree": 0}, "on_each_pair's_order": {"agree": 3, "disagree": 0}}, "PBE0-D3(BJ) against ωB97M-V": {"on_each_member's_sign": {"agree": 3, "disagree": 0}, "on_each_pair's_order": {"agree": 3, "disagree": 0}, "mean_difference": 0.247, "mean_absolute_difference_as_percent_of_the_mean_size": 2.1, "mean_absolute_difference_in_changes_between_members_as_percent_of_their_mean_size": 12.1}, "r²SCAN-D4 against ωB97M-V": {"on_each_member's_sign": {"agree": 3, "disagree": 0}, "on_each_pair's_order": {"agree": 3, "disagree": 0}, "mean_difference": 0.293, "mean_absolute_difference_as_percent_of_the_mean_size": 2.5, "mean_absolute_difference_in_changes_between_members_as_percent_of_their_mean_size": 21.5}, "B2GP-PLYP-D3(BJ) against ωB97M-V": {"on_each_member's_sign": {"agree": 3, "disagree": 0}, "on_each_pair's_order": {"agree": 3, "disagree": 0}, "mean_difference": 0.0367, "mean_absolute_difference_as_percent_of_the_mean_size": 0.3, "mean_absolute_difference_in_changes_between_members_as_percent_of_their_mean_size": 2.0}, "CCSD(T) against ωB97M-V": {"on_each_member's_sign": {"agree": 3, "disagree": 0}, "on_each_pair's_order": {"agree": 3, "disagree": 0}, "mean_difference": 0.03, "mean_absolute_difference_as_percent_of_the_mean_size": 0.3, "mean_absolute_difference_in_changes_between_members_as_percent_of_their_mean_size": 2.0}}}, {"quantity": "the threshold at 0 K of dissociative attachment, with the electron on what remains, in eV", "methods_and_checks": ["A threshold is the least energy that an electron has to bring for the parts at rest, with no barrier or resonance calculated, and a negative one means that the step gives out energy. Single points in PySCF, in a triple-zeta basis with diffuse functions (quadruple zeta for CCSD(T)), on ωB97X-D3(BJ) structures, with a shared spin–orbit shift and, unless the value is vertical, zero-point energy. A member may never have been made. Each ion has the lowest form that any start reached. Other isomers weren't searched for, and may lie lower. Thresholds of attachment aren't checked against measurements."], "members": [{"member": "e⁻ + PH2Br → PH2⁻ + Br", "ωB97M-V": 1.48, "PBE0-D3(BJ)": 1.6, "r²SCAN-D4": 1.57, "B2GP-PLYP-D3(BJ)": 1.54, "CCSD(T)": 1.44}, {"member": "e⁻ + PHBr2 → PHBr⁻ + Br", "ωB97M-V": 1.06, "PBE0-D3(BJ)": 1.23, "r²SCAN-D4": 1.25, "B2GP-PLYP-D3(BJ)": 1.13, "CCSD(T)": 1.02}, {"member": "e⁻ + PBr3 → PBr2⁻ + Br", "ωB97M-V": 0.69, "PBE0-D3(BJ)": 0.88, "r²SCAN-D4": 0.95, "B2GP-PLYP-D3(BJ)": 0.78, "CCSD(T)": 0.64}], "agreement": {"margin": 0.05, "all methods": {"on_each_member's_sign": {"agree": 3, "disagree": 0}, "on_each_pair's_order": {"agree": 3, "disagree": 0}}, "PBE0-D3(BJ) against ωB97M-V": {"on_each_member's_sign": {"agree": 3, "disagree": 0}, "on_each_pair's_order": {"agree": 3, "disagree": 0}, "mean_difference": 0.16, "mean_absolute_difference_as_percent_of_the_mean_size": 14.9, "mean_absolute_difference_in_changes_between_members_as_percent_of_their_mean_size": 8.9}, "r²SCAN-D4 against ωB97M-V": {"on_each_member's_sign": {"agree": 3, "disagree": 0}, "on_each_pair's_order": {"agree": 3, "disagree": 0}, "mean_difference": 0.18, "mean_absolute_difference_as_percent_of_the_mean_size": 16.7, "mean_absolute_difference_in_changes_between_members_as_percent_of_their_mean_size": 21.5}, "B2GP-PLYP-D3(BJ) against ωB97M-V": {"on_each_member's_sign": {"agree": 3, "disagree": 0}, "on_each_pair's_order": {"agree": 3, "disagree": 0}, "mean_difference": 0.0733, "mean_absolute_difference_as_percent_of_the_mean_size": 6.8, "mean_absolute_difference_in_changes_between_members_as_percent_of_their_mean_size": 3.8}, "CCSD(T) against ωB97M-V": {"on_each_member's_sign": {"agree": 3, "disagree": 0}, "on_each_pair's_order": {"agree": 3, "disagree": 0}, "mean_difference": -0.0433, "mean_absolute_difference_as_percent_of_the_mean_size": 4.0, "mean_absolute_difference_in_changes_between_members_as_percent_of_their_mean_size": 1.3}}}]}